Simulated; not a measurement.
{"formula": "BiScO3", "space_group": "P2_1/c", "property": "refractive index and optical absorption", "method": {"name": "r²SCAN by independent particles, moved to HSE06's gap, without excitons, local fields, phonons or spin–orbit coupling", "program": "dft", "known_error": "In our tests on 54 crystals with direct gaps over 1.2 eV, it missed the refractive index measured below the gap by 3% on average, while Abbe numbers were about a quarter too high, and absorption near the edge was often only half the measured."}, "notes": ["If p, d or f levels of Bi form a band edge, spin–orbit coupling mixes them, which can brighten a weak or forbidden transition, though not one that parity forbids, and can shrink the spread between polarisations.", "The onsets share the error of HSE06's gap. In our tests on 56 compounds of Tl, Pb or Bi, HSE06 without spin–orbit coupling missed the measured gap by 0.5 eV on average, and was usually too wide.", "Coordinates of k are in the reciprocal axes of the conventional cell.", "The remaining notes are on the crystal's structure and ground state.", "With spin–orbit coupling a gap in r²SCAN is usually too narrow, so it needn't be nearer the real one than the gap without."], "caution": "Some of these results are doubtful; see the notes after them.", "structure": {"cell": {"a": 6.638, "b": 5.567, "c": 7.676, "beta": 99.14}, "sites": [["Bi", "4e", 0.1436, 0.2184, 0.142], ["Sc", "4e", 0.4257, 0.7434, 0.0707], ["O", "4e", 0.1297, 0.6558, 0.5783], ["O", "4e", 0.2898, 0.0796, 0.4495], ["O", "4e", 0.4953, 0.5939, 0.3317]], "relaxed_in": "r²SCAN", "starting_structure": "a calculated one from the Alexandria database"}, "values": {"refractive_index_at_long_wavelengths": 2.25, "electronic_permittivity": 5.05, "refractive_index_at_589_nm": 2.32, "refractive_index_at_589_nm_by_polarisation": {"at 5° from c": 2.29, "along b": 2.32, "nearly perpendicular to the bc plane": 2.36}, "birefringence_at_long_wavelengths": 0.064, "birefringence_at_589_nm": 0.071, "abbe_number": 22, "onset_of_direct_absorption_at_1_per_μm_eV": 4.12, "onset_above_band_gap_eV": 0.27, "onset_of_direct_absorption_at_10_per_μm_eV": 4.59, "direct_absorption_at_589_nm_per_μm": 0, "efficiency_of_an_ideal_solar_cell_0.5_μm_thick_by_direct_absorption_percent": 0.0}, "ground_state": {"method": "r²SCAN", "program": "dft", "energy_above_hull_meV_per_atom": 57, "magnetic_order": "none"}, "notes_on_the_results": {"notes": ["Every transition is moved up by 0.67 eV, which makes the least direct gap 3.95 eV, as in HSE06. The band gap in HSE06 is 3.85 eV, and without phonons nothing is absorbed between the two.", "The transition across r²SCAN's least direct gap, at a point near k = (0.49, 0.34, −0.02), is weak: its Kane energy 2|p|²/m is 0.24 eV, as a mean over polarisations. The first transition at that point whose mean Kane energy is 1 eV or more lies 0.37 eV higher.", "Some polarisation reaches 1 per μm at 3.98 eV, and at 4.31 eV all of them do, a spread of 0.34 eV. The first polarisation lies at 16° from a and the last at 21° from c, 87° apart.", "Up to 11 eV, the mean ε₂, smoothed by 0.1 eV, has a peak of 8.4 at 6.7 eV.", "Spin–orbit coupling, which is left out, narrows the least direct gap by 0.22 eV, and may move the onsets by as much.", "The remaining notes are on the crystal's structure and ground state.", "Another structure of this formula, one from the Materials Project in space group C2/c, lies 31 meV per atom below the crystal.", "Without spin–orbit coupling, a wide gap in r²SCAN of an oxide of Bi is typically within about 10% of the measured edge of absorption."]}, "run_times": {"this_property": ["HSE06 single point with band energies (20 atoms, 24 k-points, bands at 8 k-points): 23 s on 16 vCPUs (AMD EPYC).", "r²SCAN single point with independent-particle optics (20 atoms, 60 k-points, 30-point k-mesh for the optics, 169 bands, k·p interpolation between the k-points): 92 s on 4 vCPUs (AMD EPYC).", "r²SCAN single point with independent-particle optics (20 atoms, 60 k-points, 1 k-point for the optics, 52 empty bands): 26 s on 4 vCPUs (AMD EPYC).", "Together these used 14 vCPU-minutes."]}}